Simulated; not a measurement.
{"formula": "Sr6Rh2Sn", "space_group": "Immm", "property": "Bader charges", "method": {"name": "r²SCAN, with Bader's analysis of the density", "program": "our DFT code", "known_error": "In our tests on over 100 crystals, our DFT code's and VASP's mean charges of an element differed by 0.01 e in the median, and by about 0.3 e at most, in perchlorates, where our DFT code's match a calculation with all the electrons."}, "notes": ["Sites are numbered by element in the order of the structure's list, and are given only where an element's atoms differ by 0.05 e or more.", "A Bader charge is not an oxidation state: in a salt it's usually smaller, and in an alloy it also counts how the atoms share the space.", "Our own script averages the atoms' charges, and gives any maximum of the density on a bond between two like atoms of a non-metal or metalloid to those atoms.", "Electrons between the atoms, as in an electride, count as an atom's unless the density has a maximum there.", "The values leave out spin–orbit coupling.", "The remaining notes are on the crystal's structure and ground state.", "The magnetic orders were compared without spin–orbit coupling, which is strong on Rh, and can change which is lowest.", "r²SCAN can give a metal moments that are too large, or that the real one lacks, and can choose the wrong order."], "values": {"mean_charges_e": {"Sr": 1.12, "Rh": -1.88, "Sn": -2.33}, "charges_of_unlike_sites_e": {"Sr1": 1.11, "Sr2": 1.09, "Sr3": 1.17, "Rh1": -1.76, "Rh2": -1.99, "Sn1": -2.51, "Sn2": -2.14}, "mean_basin_volumes_Å3": {"Sr": 25.0, "Rh": 38.9, "Sn": 63.7}, "electrons_outside_the_atoms_per_formula_unit": 0.65}, "structure": {"cell": {"a": 10.346, "b": 10.414, "c": 11.307}, "sites": [["Sr", "8l", 0, 0.2972, 0.2336], ["Sr", "8m", 0.1888, 0, 0.171], ["Sr", "8n", 0.2913, 0.3186, 0], ["Rh", "4g", 0, 0.1303, 0], ["Rh", "4i", 0, 0, 0.3869], ["Sn", "2b", 0, 0.5, 0.5], ["Sn", "2d", 0.5, 0, 0.5]], "relaxed_in": "r²SCAN", "starting_structure": "a calculated one from the Alexandria database"}, "ground_state": {"method": "r²SCAN", "program": "our DFT code", "energy_above_hull_meV_per_atom": 39, "magnetic_order": "ferromagnetic"}, "notes_on_the_results": {"notes": ["The density has maxima away from the nuclei, whose 0.65 electrons per formula unit belong to no atom.", "The basins leave out 4% of the cell, where the density is under 0.001 electrons per bohr³ or belongs to no atom."]}, "run_times": {"this_property": ["Our DFT code, r²SCAN single point with Bader charges (18 atoms, 192 k-points, spin-polarised): 2.2 min on 16 vCPUs (AMD EPYC)."]}}